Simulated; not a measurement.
{"material": "amorphous Ge₂₀Si₁₂As₅Se₆₃", "family": "infrared chalcogenide glasses", "design": {"base": "Se", "second": "Ge", "second_percent": 20, "third": "As", "third_percent": 5, "fourth": "Si", "fourth_percent": 12}, "nominal_atomic_percent": {"As": 5.0, "Ge": 20.0, "Se": 63.0, "Si": 12.0}, "method": "A learned potential (a NEP) cooled 6 melts of about 100 atoms (starting temperature 1200 K) at 0.7 K/ps, under 0.3 GPa, and another, PET-MAD, annealed them. r²SCAN+rVV10 then relaxed each glass's atoms and volume at 0 K. The melts were cooled under a load, which was chosen to bring six trial glasses near their measured densities. So fast a quench leaves more disorder than a real glass has, and the composition may really crystallise or unmix. VASP then calculated the cells in r²SCAN+rVV10 at one k-point, without spin. A learned potential proposes how the ions follow a strain or a field, and directions in which it slides are pinned. That can leave one cell's modulus a fifth too high. The moduli are Voigt's averages, an upper bound. Neighbours are counted within 0.4 Å of the sum of their covalent radii but not across four-membered rings, and their means are over the atoms. The mean bond length averages each kind of bond's median. The formation energy is from the elements' crystals and molecules, with no correction. The electrons' responses are plain r²SCAN's. The spectrum is of independent electrons on a finer mesh, with the empty bands raised by HSE06's shift. Tauc's line is fitted where α is 100,000 to 400,000 per cm. The index is at 1550 nm, from that spectrum alone. The index leaves out the defects' absorption, below the Tauc gap or under 0.25 eV in r²SCAN. A nearly gapless cell's index can be a fifth from the others'.", "check_against_measurements": {"summary": "Against measurements on chalcogenide films and glasses, this method's mean error, and its root-mean-square error in a change, were: density 3% low and 4% (32 cases, and 1 with no value); Young's modulus 14% low and 20% (32 cases); index 7% high and 11% (18 cases); dielectric constant κ 4% high and 24% (8 cases, and 2 with no value); Tauc gap 22% low and 29% (27 cases). Over amorphous materials of all sorts, they were 1% high and 2% for 50 bond lengths, and 1% high and 13% for 53 coordination numbers. Between like materials the Tauc gap did no better than predicting no change. There were too few cases to judge dielectric constant κ. No formation energy or thermal conductivity was compared.", "properties": {"density": {"bar": "met", "least_change_taken_as_resolved": "10%"}, "Young's modulus": {"bar": "missed, with an error in a change of 20%, against a bar of 13% and 44% for predicting no change", "least_change_taken_as_resolved": "22%"}, "refractive index": {"bar": "missed, with an error in a change of 11%, against a bar of 3.5% and 22% for predicting no change", "least_change_taken_as_resolved": "13%"}, "mean bond length": {"bar": "missed, with an error in a change of 2.7% among films, against a bar of 2% and 22% for predicting no change", "least_change_taken_as_resolved": "4%"}, "mean coordination number": {"bar": "missed, with an error in a change of 13% (15% among films), against a bar of 10% and 69% for predicting no change", "least_change_taken_as_resolved": "17%"}}, "failed": {"Tauc gap, between like materials": "an error in a change of 29%, against a bar of 9% and 24% for predicting no change"}}, "remarks": ["Tauc's line is fitted to the cells' mean r²SCAN spectrum of independent electrons, raised by that much, where α is 100,000 to 400,000 cm⁻¹."], "density_g_per_cm3": {"mean": 3.938, "standard_error": 0.034, "cells": 6}, "youngs_modulus_gpa": {"mean": 16.289, "standard_error": 1.004, "cells": 6}, "refractive_index": {"mean": 2.444, "standard_error": 0.033, "cells": 4}, "static_dielectric_constant": {"mean": 8.644, "standard_error": 0.137, "cells": 4}, "tauc_gap_ev": {"mean": 1.614, "standard_error": 0.112, "cells": 4}, "mean_coordination": {"mean": 2.667, "standard_error": 0.004, "cells": 6}, "mean_bond_length_angstrom": {"mean": 2.359, "standard_error": 0.001, "cells": 6}, "formation_energy_ev_per_atom": {"mean": -0.257, "standard_error": 0.002, "cells": 6}, "neighbours": {"As": {"As": {"number": 0.133, "median_distance_angstrom": 2.537}, "Ge": {"number": 0.367, "median_distance_angstrom": 2.474}, "Se": {"number": 2.4, "median_distance_angstrom": 2.417}, "Si": {"number": 0.1, "median_distance_angstrom": 2.392}}, "Ge": {"As": {"number": 0.092, "median_distance_angstrom": 2.474}, "Ge": {"number": 0.117, "median_distance_angstrom": 2.619}, "Se": {"number": 3.5, "median_distance_angstrom": 2.39}}, "Se": {"As": {"number": 0.19, "median_distance_angstrom": 2.417}, "Ge": {"number": 1.111, "median_distance_angstrom": 2.39}, "Si": {"number": 0.754, "median_distance_angstrom": 2.287}}, "Si": {"As": {"number": 0.042, "median_distance_angstrom": 2.392}, "Se": {"number": 3.958, "median_distance_angstrom": 2.287}}}, "spectrum": {"note": "Near and below the gap it includes the defect states that so fast a quench leaves.", "photon_energy_ev": [0.6, 1.1, 1.6, 2.1, 2.6, 3.1, 3.6, 4.1, 4.6], "epsilon_2": [0.0, 0.0, 0.022, 0.776, 2.192, 3.283, 4.344, 5.29, 6.365]}, "notes_on_the_results": {"remarks": ["HSE06's highest filled and lowest empty levels at Γ, which may be a defect's, lie 1.86, 1.86, 1.55, 1.43 eV apart in the cells. It puts the six levels on each side of the gap 0.55 eV further apart, on average, than r²SCAN does.", "The cells' own indices are 2.470, 2.346, 2.462, 2.495, and those cells' mean density is 3.961 g/cm³."]}, "run_times": ["melt and quench on a learned NEP in LAMMPS, and an anneal on PET-MAD-S 1.6, 6 runs (98 to 102 atoms): 670 to 1,155 s each on 4 vCPUs (AMD EPYC, Intel Xeon).", "r²SCAN+rVV10 relaxation in VASP, 6 runs (98 to 102 atoms): 418 to 1,386 s each on 16 vCPUs (AMD EPYC, Intel Xeon).", "r²SCAN response to a field in VASP, 4 runs (98 to 102 atoms): 977 to 1,937 s each on 16 vCPUs (AMD EPYC, Intel Xeon).", "r²SCAN+rVV10 force constants in VASP, 4 runs (98 to 102 atoms): 409 to 655 s each on 16 vCPUs (AMD EPYC, Intel Xeon).", "r²SCAN+rVV10 elastic constants in VASP, 6 runs (98 to 102 atoms): 661 to 1,001 s each on 16 vCPUs (AMD EPYC, Intel Xeon).", "HSE06 levels in VASP, 4 runs (98 to 102 atoms): 137 to 190 s each on 16 vCPUs (AMD EPYC, Intel Xeon).", "r²SCAN optical spectrum in VASP, 4 runs (98 to 102 atoms): 361 to 513 s each on 16 vCPUs (Intel Xeon)."]}